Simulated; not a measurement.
{"formula": "Au4InSb2", "space_group": "P-1", "property": "Bader charges", "method": {"name": "r²SCAN, with Bader's analysis of the density", "program": "our DFT code", "known_error": "In our tests on over 100 crystals, our DFT code's and VASP's mean charges of an element differed by 0.01 e in the median, and by about 0.3 e at most, in perchlorates, where our DFT code's match a calculation with all the electrons."}, "notes": ["Sites are numbered by element in the order of the structure's list, and are given only where an element's atoms differ by 0.05 e or more.", "A Bader charge is not an oxidation state: in a salt it's usually smaller, and in an alloy it also counts how the atoms share the space.", "Our own script averages the atoms' charges, and gives any maximum of the density on a bond between two like atoms of a non-metal or metalloid to those atoms.", "Electrons between the atoms, as in an electride, count as an atom's unless the density has a maximum there.", "The values leave out spin–orbit coupling."], "structure": {"cell": {"a": 5.565, "b": 7.515, "c": 8.282, "alpha": 76.93, "beta": 72.38, "gamma": 81.63}, "sites": [["Au", "2i", 0.0048, 0.1929, 0.5064], ["Au", "2i", 0.2715, 0.9854, 0.1426], ["Au", "2i", 0.2873, 0.6402, 0.0184], ["Au", "2i", 0.456, 0.2275, 0.5975], ["In", "2i", 0.2714, 0.4993, 0.3588], ["Sb", "2i", 0.2389, 0.3061, 0.9198], ["Sb", "2i", 0.2414, 0.8864, 0.7125]], "relaxed_in": "r²SCAN", "starting_structure": "a calculated one from the Alexandria database"}, "values": {"mean_charges_e": {"Au": -0.45, "In": 0.77, "Sb": 0.52}, "charges_of_unlike_sites_e": {"Au1": -0.43, "Au2": -0.29, "Au3": -0.53, "Au4": -0.55}, "mean_basin_volumes_Å3": {"Au": 23.2, "In": 20.0, "Sb": 23.7}}, "ground_state": {"method": "r²SCAN", "program": "our DFT code", "energy_above_hull_meV_per_atom": 82, "magnetic_order": "none"}, "run_times": {"this_property": ["Our DFT code, r²SCAN single point with Bader charges (14 atoms, 300 k-points): 79 s on 16 vCPUs (Intel Xeon)."]}}